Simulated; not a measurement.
{"formula": "InSi23", "space_group": "Pm-3n", "property": "phonon spectrum", "method": {"name": "harmonic phonons by finite displacements in r²SCAN", "program": "The DFT code for the forces and phonopy 4.13 for the interpolation, with our own scripts for the force constants and sums", "known_error": "In our tests on crystals that r²SCAN makes metals without moments, the entropy at 298 K was typically 2% from the measured one and at worst 13% too low (13 crystals), the highest optical frequency at Γ, without any longitudinal shift, typically 4% and at worst 14% (14), and the zone's boundary wasn't tested."}, "notes": ["The force constants are from frozen waves at 4 distinct wavevectors, on a superlattice that is at least 20 Å across.", "The electrons are smeared by 0.15 eV, which weakens any anomaly that comes from the Fermi surface.", "The sums over the modes are given whether or not the crystal survives to each temperature, and leave out anharmonicity, thermal expansion and the electrons' part.", "The k-points can move a metal's low modes far: in our tests a denser mesh raised one by half in one metal, and made a large imaginary one real in another.", "An instability that the Fermi surface causes between the calculated wavevectors could be missed, as could a weak one to a uniform strain.", "The Debye temperature is that of a Debye spectrum with the same mean frequency, and can lie far from the usual one, which rests on the sound waves.", "The dispersion's lines are in the reciprocal axes of the conventional cell, and run from Γ up to the wave that doubles the primitive cell. A point with * is interpolated, which is least sure for the lowest branches, and can make a real mode imaginary. Only the lowest and the highest modes are listed, and … stands for the rest."], "values": {"has_imaginary_modes": false, "highest_frequency_cm-1": 470, "optical_frequencies_at_gamma_cm-1": [62, 62, 62, 67, 67, 67, 115, 115, 115, 134, 134, 134, 141, 141, 141, 145, 145, 145, 150, 150, 150, 152, 152, 154, 161, 161, 171, 171, 171, 172, 172, 172, 174, 174, 174, 179, 179, 179, 183, 183, 183, 185, 185, 185, 188, 188, 188, 197, 197, 197, 224, 224, 234, 244, 244, 244, 299, 299, 302, 302, 302, 305, 305, 305, 324, 325, 325, 325, 333, 354, 354, 354, 364, 364, 364, 372, 372, 372, 378, 382, 405, 405, 405, 409, 409, 409, 410, 410, 413, 413, 413, 427, 430, 430, 436, 436, 436, 439, 439, 439, 441, 441, 441, 448, 450, 450, 450, 452, 452, 452, 454, 454, 454, 454, 454, 454, 454, 454, 455, 455, 455, 455, 457, 457, 458, 458, 458, 458, 458, 458, 459, 459, 459, 459, 459, 459, 459, 459, 467, 470, 470], "frequencies_at_zone_boundary_cm-1": {"M": [56, 56, 60, 60, 60, 62, 100, 102, 104, 104, 106, 108, 108, 110, 125, 137, 137, 142, 147, 148, 149, 149, 150, 154, 163, 163, 166, 167, 167, 170, 171, 171, 174, 176, 176, 176, 176, 176, 177, 177, 177, 181, 182, 182, 182, 183, 185, 186, 186, 188, 189, 191, 191, 194, 194, 199, 260, 267, 267, 275, 282, 282, 284, 306, 312, 326, 326, 330, 338, 338, 338, 347, 347, 351, 353, 359, 362, 362, 362, 363, 371, 371, 386, 386, 391, 401, 406, 408, 410, 410, 414, 414, 421, 427, 427, 428, 431, 434, 434, 436, 441, 443, 443, 444, 445, 448, 448, 448, 449, 449, 450, 450, 450, 450, 450, 451, 452, 453, 453, 453, 455, 455, 455, 455, 455, 455, 455, 457, 457, 457, 458, 458, 458, 458, 458, 459, 459, 460, 460, 460, 461, 463, 463, 467], "X": [57, 57, 58, 58, 59, 59, 84, 84, 86, 86, 126, 126, 130, 130, 130, 130, 136, 136, 141, 141, 144, 144, 151, 151, 152, 152, 158, 158, 163, 163, 171, 171, 172, 172, 174, 174, 175, 175, 178, 178, 179, 179, 183, 183, 184, 184, 185, 185, 187, 187, 190, 190, 198, 198, 243, 243, 259, 259, 265, 265, 273, 273, 304, 304, 312, 312, 318, 318, 335, 335, 343, 343, 354, 354, 355, 355, 363, 363, 369, 369, 369, 369, 386, 386, 405, 405, 408, 408, 410, 410, 413, 413, 415, 415, 430, 430, 434, 434, 434, 434, 441, 441, 442, 442, 443, 443, 444, 444, 449, 449, 449, 449, 450, 450, 452, 452, 453, 453, 455, 455, 455, 455, 456, 456, 456, 456, 457, 457, 458, 458, 458, 458, 459, 459, 459, 459, 460, 460, 460, 460, 463, 463, 469, 469], "R": [59, 59, 59, 59, 59, 59, 118, 118, 118, 118, 118, 118, 120, 120, 120, 120, 120, 120, 129, 129, 129, 129, 167, 167, 167, 167, 167, 167, 173, 173, 173, 173, 173, 173, 173, 173, 177, 177, 177, 177, 181, 181, 181, 181, 181, 181, 192, 192, 192, 192, 192, 192, 215, 215, 215, 215, 215, 215, 222, 222, 326, 326, 326, 326, 326, 326, 326, 326, 326, 326, 339, 339, 339, 339, 339, 339, 357, 357, 380, 380, 380, 380, 380, 380, 381, 381, 411, 411, 411, 411, 411, 411, 429, 429, 429, 429, 429, 429, 440, 440, 440, 440, 446, 446, 446, 446, 446, 446, 450, 450, 450, 450, 450, 450, 451, 451, 454, 454, 454, 454, 454, 454, 454, 454, 454, 454, 458, 458, 458, 458, 458, 458, 458, 458, 458, 458, 459, 459, 460, 460, 460, 460, 460, 460]}, "dispersion_cm-1": {"(ζ, 0, 0)": {"ζ = 0": [0, 0, 0, 62, 62, 62, 67, 67, 67, 115, 115, 115, 134, 134, 134, 141, 141, 141, 145, 145, 145, 150, 150, 150, 152, 152, 154, 161, 161, 171, 171, 171, 172, 172, 172, 174, 174, 174, 179, 179, 179, "…", 459, 459, 459, 459, 459, 459, 459, 459, 467, 470, 470], "ζ = 1/4*": [37, 37, 52, 60, 61, 61, 70, 70, 78, 108, 108, 118, 130, 130, 136, 137, 138, 141, 141, 143, 148, 148, "…", 460, 460, 460, 466, 469, 469], "ζ = 1/2": [57, 57, 58, 58, 59, 59, 84, 84, 86, 86, 126, 126, 130, 130, 130, 130, 136, 136, 141, 141, 144, 144, 151, 151, 152, 152, 158, 158, 163, 163, "…", 459, 459, 460, 460, 460, 460, 463, 463, 469, 469]}, "(ζ, ζ, 0)": {"ζ = 0": [0, 0, 0, 62, 62, 62, 67, 67, 67, 115, 115, 115, 134, 134, 134, 141, 141, 141, 145, 145, 145, 150, 150, 150, 152, 152, 154, 161, 161, 171, 171, 171, 172, 172, 172, 174, 174, 174, 179, 179, 179, "…", 459, 459, 459, 459, 459, 459, 459, 459, 467, 470, 470], "ζ = 1/4*": [45, 49, 59, 59, 61, 61, 73, 74, 100, 110, 111, 112, 117, 128, 132, "…", 460, 460, 460, 466, 468, 469], "ζ = 1/2": [56, 57, 60, 60, 60, 62, 100, 102, 104, 104, 106, 108, 108, 110, 125, 137, 137, 142, 147, "…", 459, 460, 460, 460, 461, 463, 463, 467]}, "(ζ, ζ, ζ)": {"ζ = 0": [0, 0, 0, 62, 62, 62, 67, 67, 67, 115, 115, 115, 134, 134, 134, 141, 141, 141, 145, 145, 145, 150, 150, 150, 152, 152, 154, 161, 161, 171, 171, 171, 172, 172, 172, 174, 174, 174, 179, 179, 179, "…", 459, 459, 459, 459, 459, 459, 459, 459, 467, 470, 470], "ζ = 1/4*": [52, 52, 59, 60, 61, 61, 78, 78, 112, 113, 113, 114, 118, 124, 124, 132, 132, 136, 140, 140, 145, 148, 148, "…", 460, 460, 460, 460, 461, 461, 465, 467, 467], "ζ = 1/2": [59, 59, 59, 59, 59, 59, 118, 118, 118, 118, 118, 118, 120, 120, 120, 120, 120, 120, 129, 129, 129, 129, 167, 167, 167, 167, 167, 167, 173, 173, 173, 173, 173, 173, 173, 173, 177, 177, 177, 177, 181, 181, 181, 181, 181, 181, 192, 192, 192, 192, 192, 192, 215, 215, 215, 215, 215, 215, 222, 222, 326, 326, 326, 326, 326, 326, 326, 326, 326, 326, 339, 339, 339, 339, 339, 339, 357, 357, "…", 454, 454, 454, 454, 458, 458, 458, 458, 458, 458, 458, 458, 458, 458, 459, 459, 460, 460, 460, 460, 460, 460]}}, "density_of_states": {"bin_width_cm-1": 25, "percent_of_modes": [0, 0, 4, 1, 3, 6, 9, 13, 1, 1, 2, 2, 3, 4, 6, 2, 6, 12, 23]}, "mean_frequency_cm-1": 307, "mean_frequency_by_element_cm-1": {"In": 62, "Si": 318}, "debye_temperature_of_the_mean_frequency_K": 590, "widest_gap_cm-1": 0, "zero_point_energy_meV_per_atom": 57.2, "vibrational_free_energy_meV_per_atom": {"50 K": 57, "100 K": 55, "200 K": 46, "298 K": 28, "600 K": -65, "1000 K": -244}, "vibrational_entropy_J_per_K_mol_atoms": {"50 K": 1.3, "100 K": 5.0, "200 K": 13.6, "298 K": 21.1, "600 K": 36.7, "1000 K": 49.0}, "isochoric_heat_capacity_J_per_K_mol_atoms": {"50 K": 2.9, "100 K": 8.4, "200 K": 16.6, "298 K": 20.4, "600 K": 23.7, "1000 K": 24.5}, "isochoric_specific_heat_at_298_K_J_per_g_K": 0.643, "mean_on_site_force_constant_N_per_m": {"In": 27, "Si": 195}, "rms_displacement_along_one_axis_at_298_K_Å": {"In": 0.133, "Si": 0.079}, "rms_displacement_along_one_axis_at_0_K_Å": {"In": 0.05, "Si": 0.049}}, "structure": {"cell": {"a": 10.21}, "sites": [["In", "2a", 0, 0, 0], ["Si", "6c", 0.25, 0, 0.5], ["Si", "16i", 0.1836, 0.1836, 0.1836], ["Si", "24k", 0, 0.3083, 0.1173]], "relaxed_in": "r²SCAN", "starting_structure": "a calculated one from the Alexandria database"}, "ground_state": {"method": "r²SCAN", "program": "dft", "energy_above_hull_meV_per_atom": 118, "magnetic_order": "none"}, "notes_on_the_results": {"notes": ["The zone's boundary is listed only where a wave doubles the cell. The softest mode there has 92% of its kinetic energy on In. In moves furthest.", "The spectrum has no gap wider than 6 cm⁻¹.", "The remaining notes are on the crystal's structure and ground state.", "The ground state's Fermi level lies about 0.3 eV above a gap of about 1.0 eV, with 2 electrons between them for every 48 atoms."]}, "run_times": {"this_property": ["r²SCAN single point, 34 runs: from 24 s (48 atoms, 128 k-points) to 14 min (96 atoms, 64 k-points) on 16 vCPUs, summing to 2.7 h.", "phonopy, phonon spectrum and thermal properties from given force constants (48 atoms): 2 s on 4 vCPUs (Intel Xeon).", "phonopy, phonon density of states from given force constants (48 atoms): 2 s on 4 vCPUs (Intel Xeon).", "phonopy, phonon dispersion from given force constants (48 atoms): 2 s on 4 vCPUs (Intel Xeon).", "Together these used 44 vCPU-hours."]}}